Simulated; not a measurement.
{"formula": "Sr2CoTeO6", "space_group": "P2_1/c", "property": "phonon spectrum", "method": {"name": "harmonic phonons by finite displacements in r²SCAN+U", "program": "The DFT code for the forces and phonopy 4.13 for the interpolation, with our own scripts for the force constants and sums", "known_error": "In our tests of r²SCAN on magnetic insulators, mostly with a U, the highest optical frequency at Γ, without any longitudinal shift, was typically 1% from the measured one and at worst 35% (17 crystals), and the entropy, which lacks the spins' part, up to 22% too low (4)."}, "notes": ["The force constants are from frozen waves at 8 distinct wavevectors, on a superlattice that is at least 11 Å across.", "Its magnetic state has less symmetry than its space group, as has any distortion that comes with it, which can split modes, and where it makes two kinds of one named point, the softer is listed.", "The LO–TO splitting is from Born charges and ε∞ found by perturbation theory with PBEsol+U, on the crystal as relaxed in PBEsol+U, with a U of 3.32 eV on Co, so the longitudinal modes and the highest frequency are less sure than the rest.", "The sums over the modes are given whether or not the crystal survives to each temperature, and leave out anharmonicity, thermal expansion and the spins' part.", "An instability between the calculated wavevectors could be missed, as could a weak one to a uniform strain.", "The Debye temperature is that of a Debye spectrum with the same mean frequency, and can lie far from the usual one, which rests on the sound waves.", "The dispersion's lines are in the reciprocal axes of the conventional cell, and run from Γ up to the wave that doubles the primitive cell. A point with * is interpolated, which is least sure for the lowest branches, and can make a real mode imaginary. At ζ = 0 the longitudinal modes have their shift for that direction. The moments make some equivalent directions unlike. Each line is only one of those, and its indices don't say which.", "Wavevectors q are in the reciprocal axes of the conventional cell.", "The values leave out spin–orbit coupling.", "The remaining notes are on the crystal's structure and ground state.", "In our tests on oxides, the gap in r²SCAN with a U missed measured ones by 0.5 eV on average, and was about as often too wide as too narrow.", "r²SCAN+U can choose the wrong magnetic order, or give one to a crystal that really has none."], "structure": {"cell": {"a": 5.654, "b": 5.622, "c": 9.744, "beta": 125.37}, "sites": [["Sr", "4e", 0.2533, 0.0151, 0.7503], ["Co", "2a", 0, 0, 0], ["Te", "2d", 0.5, 0, 0.5], ["O", "4e", 0.2047, 0.0064, 0.261], ["O", "4e", 0.269, 0.7174, 0.0293], ["O", "4e", 0.3143, 0.2374, 0.0295]], "relaxed_in": "r²SCAN+U (U = 2.3 eV on Co)", "starting_structure": "a calculated one from the Materials Project"}, "values": {"has_imaginary_modes": false, "highest_frequency_cm-1": 745, "optical_frequencies_at_gamma_cm-1": [71, 91, 94, 98, 106, 115, 116, 117, 134, 141, 143, 146, 149, 150, 162, 166, 167, 171, 197, 201, 209, 211, 214, 220, 224, 228, 254, 265, 278, 288, 295, 325, 332, 361, 361, 370, 381, 391, 392, 405, 413, 417, 427, 449, 465, 551, 551, 553, 636, 637, 644, 647, 651, 651, 695, 721, 724], "frequencies_at_zone_boundary_cm-1": {"q = (0, 0, 1/2)": [58, 58, 69, 69, 101, 101, 111, 111, 117, 117, 123, 123, 131, 131, 153, 154, 158, 158, 163, 163, 173, 173, 216, 216, 221, 221, 229, 229, 242, 242, 276, 276, 288, 288, 325, 325, 363, 363, 386, 386, 396, 396, 421, 421, 434, 434, 459, 459, 552, 552, 596, 597, 637, 637, 650, 650, 710, 710, 732, 732], "q = (1/2, 0, 0)": [69, 78, 78, 86, 90, 92, 99, 111, 112, 118, 120, 122, 148, 148, 149, 151, 158, 165, 172, 176, 196, 198, 201, 205, 216, 218, 228, 228, 248, 250, 252, 253, 299, 305, 321, 337, 361, 370, 376, 378, 379, 379, 409, 409, 452, 456, 466, 468, 600, 602, 603, 604, 608, 608, 608, 609, 716, 716, 745, 745], "q = (1/2, 0, 1/2)": [70, 70, 88, 88, 97, 97, 107, 107, 120, 120, 128, 128, 138, 138, 154, 154, 158, 158, 169, 169, 179, 179, 205, 205, 217, 217, 232, 232, 250, 250, 267, 268, 290, 290, 334, 334, 364, 364, 382, 382, 383, 384, 408, 408, 453, 453, 470, 470, 584, 584, 601, 601, 603, 603, 644, 645, 713, 714, 738, 738], "q = (0, 1/2, 0)": [75, 75, 85, 85, 104, 104, 116, 116, 118, 118, 130, 130, 144, 144, 162, 162, 169, 169, 178, 178, 178, 178, 208, 208, 221, 221, 234, 234, 238, 238, 282, 282, 300, 300, 318, 318, 364, 364, 386, 387, 400, 400, 412, 412, 433, 433, 456, 456, 579, 579, 611, 611, 612, 612, 644, 645, 711, 711, 737, 737], "q = (0, 1/2, 1/2)": [78, 79, 86, 86, 88, 88, 106, 106, 119, 119, 123, 123, 158, 158, 159, 159, 177, 177, 178, 178, 194, 194, 207, 207, 216, 217, 224, 224, 247, 248, 274, 274, 293, 293, 321, 321, 373, 373, 387, 388, 388, 388, 411, 411, 440, 441, 450, 451, 605, 605, 605, 605, 611, 611, 612, 612, 714, 714, 744, 744], "q = (1/2, 1/2, 1/2)": [87, 87, 88, 88, 105, 106, 107, 107, 116, 116, 124, 124, 141, 141, 145, 146, 171, 171, 181, 181, 201, 201, 204, 204, 214, 215, 224, 225, 251, 251, 285, 285, 297, 297, 332, 332, 364, 364, 388, 388, 392, 392, 405, 405, 450, 450, 467, 467, 552, 553, 643, 644, 644, 644, 649, 650, 696, 696, 721, 722], "q = (1/2, 1/2, 0)": [89, 89, 98, 98, 101, 101, 103, 103, 114, 114, 121, 121, 155, 155, 156, 156, 171, 172, 182, 182, 188, 189, 208, 208, 218, 218, 221, 221, 246, 246, 289, 289, 300, 300, 328, 328, 366, 366, 382, 382, 394, 394, 400, 400, 457, 457, 460, 461, 590, 590, 591, 591, 645, 646, 647, 647, 706, 707, 727, 727]}, "dispersion_cm-1": {"(ζ, 0, 0)": {"ζ = 0": [0, 0, 0, 71, 91, 94, 98, 106, 115, 116, 117, 135, 141, 143, 146, 149, 154, 166, 167, 171, 171, 197, 201, 209, 211, 214, 220, 228, 254, 265, 266, 278, 289, 295, 325, 333, 361, 361, 373, 391, 392, 405, 413, 417, 427, 449, 456, 465, 551, 551, 553, 636, 638, 646, 647, 651, 695, 721, 722, 724], "ζ = 1/4*": [45, 48, 84, 89, 96, 101, 105, 111, 113, 120, 120, 130, 139, 143, 144, 147, 154, 162, 162, 170, 176, 182, 201, 210, 213, 216, 231, 240, 249, 255, 262, 275, 289, 300, 326, 330, 361, 364, 372, 383, 388, 395, 409, 413, 439, 455, 464, 464, 568, 569, 569, 621, 627, 629, 632, 638, 709, 716, 734, 737], "ζ = 1/2": [69, 78, 78, 86, 90, 92, 99, 111, 112, 118, 120, 122, 148, 148, 149, 151, 158, 165, 172, 176, 196, 198, 201, 205, 216, 218, 228, 228, 248, 250, 252, 253, 299, 305, 321, 337, 361, 370, 376, 378, 379, 379, 409, 409, 452, 456, 466, 468, 600, 602, 603, 604, 608, 608, 608, 609, 716, 716, 745, 745]}, "(0, ζ, 0)": {"ζ = 0": [0, 0, 0, 71, 91, 95, 98, 106, 115, 116, 120, 134, 141, 146, 147, 150, 162, 166, 166, 167, 172, 197, 203, 209, 211, 220, 224, 228, 254, 256, 269, 278, 288, 295, 325, 332, 361, 370, 381, 391, 392, 405, 411, 417, 427, 429, 449, 468, 551, 551, 553, 637, 644, 647, 651, 651, 695, 717, 721, 724], "ζ = 1/4*": [39, 51, 74, 94, 96, 97, 107, 113, 114, 123, 124, 132, 144, 144, 151, 154, 160, 162, 169, 170, 178, 191, 210, 212, 215, 220, 223, 226, 248, 255, 276, 280, 291, 301, 321, 325, 363, 367, 380, 390, 400, 403, 412, 415, 422, 434, 453, 462, 557, 572, 572, 614, 640, 641, 644, 647, 705, 713, 728, 732], "ζ = 1/2": [75, 75, 85, 85, 104, 104, 116, 116, 118, 118, 130, 130, 144, 144, 162, 162, 169, 169, 178, 178, 178, 178, 208, 208, 221, 221, 234, 234, 238, 238, 282, 282, 300, 300, 318, 318, 364, 364, 386, 387, 400, 400, 412, 412, 433, 433, 456, 456, 579, 579, 611, 611, 612, 612, 644, 645, 711, 711, 737, 737]}, "(0, 0, ζ)": {"ζ = 0": [0, 0, 0, 71, 91, 94, 98, 107, 115, 116, 117, 134, 141, 143, 146, 149, 162, 166, 167, 167, 171, 197, 201, 209, 211, 214, 223, 228, 254, 265, 265, 278, 289, 295, 325, 333, 361, 361, 381, 390, 391, 405, 413, 417, 427, 445, 449, 465, 551, 551, 553, 636, 638, 647, 651, 651, 695, 720, 721, 724], "ζ = 1/4*": [35, 37, 56, 72, 90, 99, 102, 108, 114, 118, 119, 131, 137, 139, 143, 153, 161, 161, 166, 167, 183, 191, 192, 214, 214, 217, 227, 227, 251, 256, 269, 281, 284, 293, 324, 329, 362, 363, 382, 389, 391, 402, 416, 421, 426, 445, 450, 464, 551, 553, 564, 631, 637, 638, 650, 651, 701, 716, 727, 729], "ζ = 1/2": [58, 58, 69, 69, 101, 101, 111, 111, 117, 117, 123, 123, 131, 131, 153, 154, 158, 158, 163, 163, 173, 173, 216, 216, 221, 221, 229, 229, 242, 242, 276, 276, 288, 288, 325, 325, 363, 363, 386, 386, 396, 396, 421, 421, 434, 434, 459, 459, 552, 552, 596, 597, 637, 637, 650, 650, 710, 710, 732, 732]}}, "density_of_states": {"bin_width_cm-1": 40, "percent_of_modes": [0, 3, 14, 11, 10, 10, 5, 5, 3, 10, 5, 6, 0, 1, 4, 6, 3, 3, 3]}, "mean_frequency_cm-1": 319, "mean_frequency_by_element_cm-1": {"Sr": 133, "Co": 203, "Te": 266, "O": 409}, "debye_temperature_of_the_mean_frequency_K": 612, "widest_gap_cm-1": 81, "branch_groups": [{"branches": 34, "range_cm-1": [0, 308], "kinetic_energy_percent": {"O": 37, "Sr": 35, "Co": 17, "Te": 11}}, {"branches": 2, "range_cm-1": [318, 337], "kinetic_energy_percent": {"O": 92}}, {"branches": 12, "range_cm-1": [359, 470], "kinetic_energy_percent": {"O": 85, "Te": 12}}, {"branches": 8, "range_cm-1": [551, 651], "kinetic_energy_percent": {"O": 94}}, {"branches": 4, "range_cm-1": [695, 745], "kinetic_energy_percent": {"O": 95}}], "zero_point_energy_meV_per_atom": 59.3, "vibrational_free_energy_meV_per_atom": {"50 K": 59, "100 K": 57, "200 K": 46, "298 K": 27, "600 K": -69, "1000 K": -253}, "vibrational_entropy_J_per_K_mol_atoms": {"50 K": 1.6, "100 K": 6.0, "200 K": 15.0, "298 K": 22.4, "600 K": 37.7, "1000 K": 49.9}, "isochoric_heat_capacity_J_per_K_mol_atoms": {"50 K": 3.7, "100 K": 9.5, "200 K": 16.5, "298 K": 19.9, "600 K": 23.4, "1000 K": 24.4}, "isochoric_specific_heat_at_298_K_J_per_g_K": 0.435, "mean_on_site_force_constant_N_per_m": {"Sr": 110, "Co": 157, "Te": 753, "O": 192}, "rms_displacement_along_one_axis_at_298_K_Å": {"Sr": 0.085, "Co": 0.07, "Te": 0.055, "O": 0.094}, "rms_displacement_along_one_axis_at_0_K_Å": {"Sr": 0.041, "Co": 0.04, "Te": 0.028, "O": 0.06}, "rms_displacement_by_axis_at_298_K_Å": {"Sr": {"a": 0.083, "b": 0.087, "c": 0.084}, "Co": {"a": 0.069, "b": 0.07, "c": 0.071}, "Te": {"a": 0.055, "b": 0.055, "c": 0.056}, "O": {"a": 0.091, "b": 0.097, "c": 0.093}}}, "measured": ["Measured: highest zone-centre phonon 753 cm⁻¹ (powder, 295 K, unpolarised Raman scattering)."], "ground_state": {"method": "r²SCAN+U", "program": "dft", "energy_above_hull_meV_per_atom": 0, "magnetic_order": "antiferromagnetic"}, "notes_on_the_results": {"notes": ["The optical frequencies at Γ are without the shift of the longitudinal modes, which takes none above the highest.", "The zone's boundary is listed only where a wave doubles the cell. The softest mode there has 53% of its kinetic energy on Sr, 27% on O and 13% on Te, and moves the atoms mostly along b. O moves furthest.", "The forces are those of its calculated antiferromagnetic order at 0 K."]}, "run_times": {"this_property": ["r²SCAN+U single point, 289 runs (spin-polarised): from 95 s (40 atoms, 4×4×4 k-mesh) to 22 min (80 atoms, 32 k-points) on 16 vCPUs (AMD EPYC), summing to 23 h.", "PBEsol+U single point, 3 runs (40 atoms, spin-polarised): from 13 s (16 k-points) to 40 s (90 k-points) on 16 vCPUs (AMD EPYC), summing to 77 s.", "PBEsol+U search for the lowest filling of the orbitals (40 atoms, 8 k-points, spin-polarised, light settings): 7.6 min on 4 vCPUs (AMD EPYC).", "PBEsol+U relaxation (40 atoms, 16 k-points, spin-polarised, 5 steps): 27 s on 16 vCPUs (AMD EPYC).", "PBEsol+U single point with band energies, 2 runs (40 atoms, 90 k-points, spin-polarised): 43 s (bands at 15 k-points) and 85 s (bands at 88 k-points) on 16 vCPUs (AMD EPYC).", "PBEsol+U DFPT permittivity and Born charges with their ground state (40 atoms, 36 k-points, 4×4×4 k-mesh for the field's response in a reduced basis, spin-polarised): 17 min on 16 vCPUs (AMD EPYC).", "phonopy, phonon spectrum and thermal properties from given force constants (20 atoms): 25 s on 4 vCPUs (Intel Xeon).", "phonopy, phonon density of states from given force constants (20 atoms): 4 s on 4 vCPUs (AMD EPYC).", "phonopy, phonon dispersion from given force constants (20 atoms): 2 s on 4 vCPUs (Intel Xeon).", "Together these used 369 vCPU-hours."]}}